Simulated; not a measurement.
{"formula": "KYI4", "space_group": "C2/m", "property": "Bader charges", "method": {"name": "r²SCAN+rVV10, with Bader's analysis of the density", "program": "our DFT code", "known_error": "In our tests on over 100 crystals, our DFT code's and VASP's mean charges of an element differed by 0.01 e in the median, and by about 0.3 e at most, in perchlorates, where our DFT code's match a calculation with all the electrons."}, "notes": ["A Bader charge is not an oxidation state: in a salt it's usually smaller, and in an alloy it also counts how the atoms share the space.", "Our own script averages the atoms' charges, and gives any maximum of the density on a bond between two like atoms of a non-metal or metalloid to those atoms.", "The values leave out spin–orbit coupling.", "The remaining notes are on the crystal's structure and ground state.", "The gap of a halide in r²SCAN+rVV10 is typically 25 to 35% too narrow, by our tests.", "With spin–orbit coupling a gap in r²SCAN+rVV10 is usually too narrow, so it needn't be nearer the real one than the gap without."], "values": {"mean_charges_e": {"K": 0.83, "Y": 1.99, "I": -0.7}, "mean_basin_volumes_Å3": {"K": 23.0, "Y": 16.1, "I": 53.5}}, "structure": {"cell": {"a": 13.984, "b": 4.48, "c": 8.582, "beta": 103.4}, "sites": [["K", "2a", 0, 0, 0], ["Y", "2d", 0, 0.5, 0.5], ["I", "4i", 0.1257, 0, 0.4033], ["I", "4i", 0.3674, 0, 0.1731]], "relaxed_in": "r²SCAN+rVV10", "starting_structure": "a calculated one from the Alexandria database"}, "ground_state": {"method": "r²SCAN+rVV10", "program": "our DFT code", "energy_above_hull_meV_per_atom": 40, "magnetic_order": "none"}, "notes_on_the_results": {"notes": ["The basins leave out 3% of the cell, where the density is under 0.001 electrons per bohr³."]}, "run_times": {"this_property": ["Our DFT code, r²SCAN+rVV10 single point with Bader charges (6 atoms, 144 k-points): 31 s on 4 vCPUs (Intel Xeon)."]}}